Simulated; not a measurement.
{"formula": "GeO2", "space_group": "P3_121", "property": "a dopant's or impurity's charge states, levels and formation energy", "of": {"defect": "F on O's site"}, "series": ["Guests on O's site in GeO2 (P3_121)", "F on O's site in different crystals"], "results": {"r²SCAN": {"method": {"name": "r²SCAN supercell at one k-point, searched from several starting structures in PBEsol, corrected for its size, and set against HSE06's band edges, with the energies of the states that are stable or nearly so from a larger supercell of 162 atoms", "program": "VASP 6.6.1 for the supercells and the alignment of the band edges, and our DFT code for the host's permittivities, gap in HSE06 and competing phases, with our own scripts for the search, the relaxations and the size correction", "known_error": "As it's run here, 16 levels of single donors were 0.12 eV from measured ones on average, or 39% of their mean depth. It gave no value for 4 more, which may be the harder ones. The tests of the method as it's run here weren't blind: the calculation, and our rules for which values count, were refined after results on those cases had been seen, though nothing was fitted to them. With earlier builds and no larger supercell, a blind test missed our pass mark on 20 donors, whose depths were 0.15 eV from measured ones on average (75% of the mean depth). Formation energies were checked only for 8 interstitial 3d metals in Si, and were 0.43 eV (16%) from measured ones on average, and mostly too low.", "formation_energies": "They are VASP's, all lowered by 0.06 eV, which is our DFT code's difference from it on single points at a charge of +1, each with its own elements. That is because VASP's PAW files here are lighter. At a charge of −1 the shifted energy still lies about 0.19 eV below our DFT code's."}, "values": {"host_band_gap_in_HSE06_eV": 5.49, "stable_charges": [1, -1], "transition_levels": [{"charges": "+1/-1", "above_valence_band_eV": 4.07, "below_conduction_band_eV": 1.41}], "formation_energy_with_fermi_level_at_valence_band_top_eV": {"+1": -2.65, "0": 1.86, "-1": 5.5}, "formation_energy_with_fermi_level_in_mid_gap_eV": 0.09, "growth_for_these_energies": {"favours_the_defect": "most", "chemical_potentials_from_elements_at_0_K_eV": {"F": -3.29, "O": -2.64}, "in_equilibrium_with": ["elemental Ge", "solid Ge₅F₁₂ from the Materials Project"]}, "capture_of_a_carrier": {"charge_before": -1, "captures": "hole", "zero_phonon_line_eV": 3.63, "relaxation_energy_eV": 1.93, "mean_phonon_energy_meV": 36, "huang_rhys_factor": null, "classical_barrier_to_nonradiative_capture_eV": 0.38, "emission_peak_if_radiative_eV": 1.71, "emission_width_at_300_K_eV": 0.8}}, "bader_charges": {"method": "Bader's partition of r²SCAN's density in our DFT code, on VASP's structures and spins, in units of e. They are usually much smaller than formal charges.", "by_the_cell's_charge": {"+1": {"guest": -0.75, "atom_that_it_replaces": -1.27, "nearest_neighbours": [{"element": "Ge", "count": 2, "mean_charge": 2.53, "in_the_perfect_crystal": 2.53}]}, "−1": {"guest": -0.79, "atom_that_it_replaces": -1.27, "nearest_neighbours": [{"element": "Ge", "count": 1, "mean_charge": 2.15, "in_the_perfect_crystal": 2.53}]}}}, "second_code": {"method": "Our DFT code repeated the stable states in r²SCAN as single points on VASP's structures and spins, with its own PAW files and its own energies of the elements. It then searched each for a lower electronic state, with the spin free and the atoms held. The structures, the band edges, any change in a larger supercell and any hydrogen-like estimate are taken from the first calculation, so those aren't checked.", "levels_above_valence_band": {"(+1/−1)": {"VASP_eV": 4.07, "dft_eV": 4.17, "difference_as_percent_of_the_gap": 1.8}}, "formation_energy_from_the_elements_in_mid_gap": {"VASP_eV": -0.5, "dft_eV": -0.56, "difference_as_percent": -11.4}, "search_by_charge": {"+1": "It found no state more than 0.05 eV lower.", "−1": "It found no state more than 0.05 eV lower."}}, "g0w0": {"method": "Our DFT code ran G₀W₀ from r²SCAN, without spin–orbit coupling, on the host's own cell, with a k-mesh of 3×3×3, and on the defect's closed shells, with the supercell's 72 sites and one k-point. A closed shell's quasiparticle gives the level with the atoms held, and our own code corrects that for the cell's size, taking its charge as a point. VASP's energy of the relaxation that follows is added where an electron leaves, and subtracted where one arrives. A level that takes several electrons at once is the mean of its steps. These levels weren't converged in the cell's size or checked against measurements, and a d or f level can depend strongly on the functional from which G₀W₀ starts.", "host's_gap_eV": 6.73, "levels": {"(+1/−1)": {"r²SCAN's_level_as_percent_of_HSE06's_gap": 74, "G₀W₀'s_level_above_its_valence_band_eV": 4.84, "as_percent_of_its_gap": 72, "steps": [{"from_charge": 1, "to_charge": 0, "G₀W₀'s_level_with_the_atoms_held_eV": 6.28, "r²SCAN's_relaxation_energy_eV": 0.66, "change_in_a_larger_supercell_eV": 0.01}, {"from_charge": -1, "to_charge": 0, "G₀W₀'s_level_with_the_atoms_held_eV": 2.12, "r²SCAN's_relaxation_energy_eV": 1.93, "change_in_a_larger_supercell_eV": 0.02}]}}}}, "HSE06": {"method": {"name": "HSE06 supercell at one k-point, with the atoms relaxed from where r²SCAN left them after a search in PBEsol, and corrected for its size, with r²SCAN's changes of energy in a larger supercell of 162 atoms", "program": "Our DFT code, after the semilocal runs in VASP 6.6.1, with our own scripts for the search, the relaxations and the size correction", "known_error": "As it's run here, 19 levels of single donors were 0.10 eV from measured ones on average, or 32% of their mean depth. It gave no value for 1 more, which may be the harder ones. The tests of the method as it's run here weren't blind: the calculation, and our rules for which values count, were refined after results on those cases had been seen, though nothing was fitted to them. With an earlier build of VASP, no larger supercell and the atoms held, a blind test missed our pass mark on 20 donors, whose depths were 0.13 eV from measured ones on average (59% of the mean depth)."}, "values": {"host_band_gap_eV": 5.59, "stable_charges": [1, -1], "transition_levels": [{"charges": "+1/-1", "above_valence_band_eV": 4.27, "below_conduction_band_eV": 1.32}]}}, "DD-RSH-CAM": {"method": {"name": "DD-RSH-CAM supercell at one k-point, with the atoms relaxed from where r²SCAN left them after a search in PBEsol, and corrected for its size, with r²SCAN's changes of energy in a larger supercell of 162 atoms", "program": "Our DFT code, after the semilocal runs in VASP 6.6.1, with our own scripts for the search, the relaxations and the size correction", "known_error": "As it's run here, 20 levels of single donors were 0.15 eV from measured ones on average, or 50% of their mean depth, and mostly too deep. The tests of the method as it's run here weren't blind: the calculation, and our rules for which values count, were refined after results on those cases had been seen, though nothing was fitted to them. With an earlier build of VASP, no larger supercell and the atoms held, a blind test missed our pass mark on 17 donors, whose depths were 0.19 eV from measured ones on average (79% of the mean depth)."}, "values": {"host_band_gap_eV": 8.38, "stable_charges": [1, -1], "transition_levels": [{"charges": "+1/-1", "above_valence_band_eV": 6.11, "below_conduction_band_eV": 2.26}]}}}, "agreement": "The functionals r²SCAN, HSE06 and DD-RSH-CAM agree that this defect can turn positive (a donor level) or negative (an acceptor level), and that it is stable at a charge of +1 and −1. A level counts here however deep it is, and needn't dope the crystal. The one level that can be compared is (+1/−1): r²SCAN, HSE06 and DD-RSH-CAM put it 74%, 76% and 73% of the way up their gaps, and differ by 3% of the gap. These results aren't independent: the hybrids start from r²SCAN's structures and spins, or from each other's, and try no other charge, and r²SCAN takes HSE06's band edges.", "formation_energy_from_the_elements_in_mid_gap": {"about": "The guest comes from its element at 0 K, and any atom that it replaces returns to its own, so no compound limits their chemical potentials. The Fermi level is in the middle of HSE06's gap, and each method has its own lowest charge there. The elements have r²SCAN's structures and magnetic orders in each method, but for weak moments and moves worth under 0.05 eV, and any change that r²SCAN found in a larger supercell is added in each. Unless it's noted otherwise, the r²SCAN and rev-vdW-DF2 values are VASP's, shifted by our DFT code's difference from it on single points in r²SCAN. The HSE06 value comes from the same code and supercells as its levels, with no dispersion forces. The rev-vdW-DF2 value comes from single points in VASP on r²SCAN's structures and spins, at each charge within 0.5 eV of the lowest in r²SCAN. HSE06's and rev-vdW-DF2's formation energies haven't been checked against measurements.", "r²SCAN": {"program": "VASP, shifted towards our DFT code", "charge": 1, "energy_eV": -0.56}, "HSE06": {"program": "our DFT code", "charge": 1, "energy_eV": -0.52, "by_charge_with_fermi_level_at_valence_band_top_eV": {"+1": -3.31, "−1": 5.22}}, "rev-vdW-DF2": {"program": "VASP, shifted towards our DFT code", "charge": 1, "energy_eV": -0.62}, "agreement": {"on_the_sign": "they agree", "spread_eV": 0.1, "spread_as_percent_of_the_mean_size": 18}}, "explaining_quantities": {"about": "These are for the first supercell, and the charges that came out stable, except those whose energy is only an estimate. Each functional relaxes from the last one's structure, and stops once it's predicted to gain under 8 meV more (16 in r²SCAN, after its first step), so distances may be a few hundredths of an Å off its own minimum, or still the last one's. One k-point can split bonds that should be equal, by as much as 6% for a soft centre in a narrow gap, and so a splitting of that size doesn't show a real distortion. A guest's move off its site may be false too. Orbitals are Kohn–Sham ones at the supercell's one k-point, which misses the band edges, and count from that functional's own valence-band top with no correction for the cell's charge, so they aren't transition levels. The nearest atoms needn't all be bonded.", "host_band_edges_on_r²SCAN's_structure_with_the_mean_potentials_aligned": {"r²SCAN": {"valence_band_top_eV": 0.0, "conduction_band_bottom_eV": 4.24}, "HSE06": {"valence_band_top_eV": -0.88, "conduction_band_bottom_eV": 4.61}}, "host_static_permittivity_in_r²SCAN_principal_values": [5.9, 5.9, 6.0], "r²SCAN": {"moments_and_shares": "within VASP's atomic spheres", "nearest_atoms_of_the_replaced_atom_Å": {"Ge": [1.76, 1.77]}, "by_charge": {"+1": {"no_atom_moved_in_this_functional": true, "nearest_atoms_Å": {"Ge": [1.88, 1.93]}, "guest_off_its_site_Å": 0.19, "largest_move_of_a_host_atom_Å": 0.24, "the_cell's_moment_μB": 0, "highest_filled_orbital": {"eV": 0.03, "percent_on_the_guest": 0}, "lowest_empty_orbital": {"eV": 4.27, "percent_on_the_guest": 2}}, "-1": {"nearest_atoms_Å": {"Ge": [1.9, 2.6]}, "guest_off_its_site_Å": 1.39, "largest_move_of_a_host_atom_Å": 0.49, "the_cell's_moment_μB": 0, "highest_filled_orbital": {"eV": 1.23, "percent_on_the_guest": 17}, "lowest_empty_orbital": {"eV": 4.67, "percent_on_the_guest": 1}}}}, "HSE06": {"moments_and_shares": "Hirshfeld's and Voronoi's, in our DFT code", "nearest_atoms_of_the_replaced_atom_Å": {"Ge": [1.74, 1.74]}, "by_charge": {"+1": {"nearest_atoms_Å": {"Ge": [1.87, 1.91]}, "guest_off_its_site_Å": 0.17, "largest_move_of_a_host_atom_Å": 0.23, "the_cell's_moment_μB": 0, "highest_filled_orbital": {"eV": -0.03, "percent_on_the_guest": 0}, "lowest_empty_orbital": {"eV": 5.83, "percent_on_the_guest": 4}}, "-1": {"nearest_atoms_Å": {"Ge": [1.87], "O": [2.57]}, "guest_off_its_site_Å": 1.44, "largest_move_of_a_host_atom_Å": 0.49, "the_cell's_moment_μB": 0, "highest_filled_orbital": {"eV": 1.58, "percent_on_the_guest": 14}, "lowest_empty_orbital": {"eV": 6.23, "percent_on_the_guest": 0}}}}, "DD-RSH-CAM": {"moments_and_shares": "Hirshfeld's and Voronoi's, in our DFT code", "nearest_atoms_of_the_replaced_atom_Å": {"Ge": [1.71, 1.72]}, "by_charge": {"+1": {"nearest_atoms_Å": {"Ge": [1.83, 1.88]}, "guest_off_its_site_Å": 0.18, "largest_move_of_a_host_atom_Å": 0.21, "the_cell's_moment_μB": 0, "highest_filled_orbital": {"eV": -0.05, "percent_on_the_guest": 0}, "lowest_empty_orbital": {"eV": 8.64, "percent_on_the_guest": 5}}, "-1": {"nearest_atoms_Å": {"Ge": [1.83], "O": [2.52]}, "guest_off_its_site_Å": 1.5, "largest_move_of_a_host_atom_Å": 0.5, "the_cell's_moment_μB": 0, "highest_filled_orbital": {"eV": 2.16, "percent_on_the_guest": 12}, "lowest_empty_orbital": {"eV": 9.07, "percent_on_the_guest": 0}}}}}, "structure": {"host": {"relaxed_in": "r²SCAN", "relaxed_by": "our DFT code", "cell": {"a": 4.988, "c": 5.674}, "sites": [["Ge", "3a", 0.4511, 0, "1/3"], ["O", "6c", 0.093, 0.6968, 0.4232]], "starting_structure": "a measured one from the Crystallography Open Database"}, "defect_in_r²SCAN": {"supercell_vectors_Å": [[-4.988, -8.639, 0.0], [-9.975, 0.0, 0.0], [0.0, 0.0, -11.349]], "the_16_nearest_atoms_from_the_guest_by_charge_Å": {"+1": [["Ge", 1.04, 1.43, -0.64], ["Ge", 0.02, -1.24, 1.48], ["O", 1.94, 1.67, 0.82], ["O", -0.86, -0.32, 2.65], ["O", -0.16, 2.59, -1.11], ["O", 1.71, -1.33, 1.82], ["O", -0.57, -2.68, 0.73], ["O", 1.92, 0.88, -2.03], ["O", -0.77, -0.42, -2.94], ["O", 2.32, -1.71, -1.08], ["O", -2.62, -1.64, -1.07], ["Ge", -1.65, -3.04, -0.65], ["O", -0.78, 2.98, 1.79], ["Ge", -2.46, -0.61, -2.51], ["O", -3.09, 1.64, 0.81], ["Ge", 2.56, -0.7, -2.5]], "-1": [["Ge", 1.45, -0.62, 1.05], ["Ge", -0.97, -0.49, -2.36], ["O", -1.37, -1.81, -1.27], ["O", 0.99, -2.31, 0.67], ["O", -1.72, 1.84, 1.01], ["O", -1.62, 1.08, -1.9], ["O", 0.72, -0.16, 2.64], ["Ge", 2.49, 1.18, -0.31], ["O", 0.75, -0.32, -2.76], ["O", -1.83, -1.23, 1.9], ["Ge", -0.12, -2.86, -0.57], ["Ge", -2.6, 1.44, -0.47], ["O", 1.5, 2.59, -0.86], ["Ge", -0.92, -0.45, 3.2], ["O", -3.62, 0.07, -0.03], ["O", 0.73, 3.07, 1.93]]}}}, "notes": {"on all the methods": ["Charges from +1 to −1 were calculated, in a supercell of 72 atoms whose images lie 10.0 Å apart. There, at one mean-value k-point, away from Γ, VASP relaxed 54 defect structures with PBEsol, and then, with r²SCAN, the best at each charge that the defect held. A relaxation stops, often at its first step in the second functional, once it is predicted to gain under 4 meV more in the first or 8 meV in the second (16 after its first step), and that gain is counted. One that runs out of steps may have up to 50 meV left. The size correction (after Kumagai and Oba) uses a static permittivity of 5.9 to 6.0 by axis. Of the structures in PBEsol, 36 began from random distortions, at charges of +1, 0 and −1. Where PBEsol left other forms near the best there, the lowest few were relaxed in r²SCAN too. Last, four in PBEsol began from the best structure of a nearby charge. That stage, with its finds carried to nearby charges, lowered the first supercell's own state by 0.06 eV at −1. Since the first supercell's size can decide between close structures, one more of them, at a charge of +1, was relaxed in r²SCAN in a larger one too. No clearly lower state came of that.", "Only the nearest neighbours are listed, so longer bonds may be left out.", "Every value leaves out spin–orbit coupling, which in r²SCAN hardly changes the host's gap.", "The host was relaxed with its symmetry kept. On a coarser k-mesh that both codes took, VASP's gap with the supercell's PAW files differs from our DFT code's in HSE06 by −0.032 eV (−0.6%), and in DD-RSH-CAM by −0.039 eV (−0.5%).", "DD-RSH-CAM's share of exact exchange comes from the electronic permittivity in r²SCAN, and wasn't made self-consistent. Fitted to the screening in the random-phase approximation on r²SCAN's bands, its inverse range is 1.37 Å⁻¹.", "The search can still miss a lower structure. In 91 settled defects of a random sample, twelve further random starting structures at each charge that they held lowered the least energy at some Fermi level by over 0.1 eV in 11, in r²SCAN's first supercell. The median of those falls was 0.4 eV (17% of the gap), and the largest 1.9 eV. Counting unstable charges too, 27 of 424 states fell by over 0.1 eV. This record's values include no such further random structures.", "At a charge of −1, the stage with random starts replaced the search's earlier state, for a gain of under 0.5 eV. That earlier state didn't go on to any larger supercell or hybrid, where it could be the lower. ", "To scale any error here, 0.1 eV is 1.8% of this crystal's gap in HSE06. The tests and other runs of ours that the methods' notes cite mostly used earlier builds of the programs."], "on r²SCAN": ["Aligned by the mean electrostatic potential, HSE06's valence-band top lies 0.88 eV below r²SCAN's, and its conduction-band bottom 0.37 eV above r²SCAN's, whose gap is 4.24 eV with the supercell's settings. Unless it is said below, a deep level stays put while those edges move, so its depth changes by that edge's shift.", "With r²SCAN, VASP also relaxed the states that are stable or nearly so in a larger supercell, of 162 atoms whose images lie 14.3 Å apart, and corrected them likewise. That changed their energies by 0.00 eV at +1, +0.01 eV at 0 and +0.03 eV at −1. The results include those changes, while the structures and the relaxation that follows a capture are the first cell's. Any other charge takes the change of the nearest one that was repeated. Counting from the valence-band top, the first cell alone gave (+1/−1) at 4.06 eV.", "The level (+1/−1) takes more than one electron at once (negative U), and there the charge 0 lies 0.44 eV higher.", "At a charge of +1, it has 2 Ge at 1.88 to 1.93 Å, where O had 2 Ge at 1.75 Å. At a charge of −1, it has 1 Ge at 1.90 Å, where O had 2 Ge at 1.75 Å (of which 1 Ge is now 2.77 Å away), and lies 1.4 Å off the site.", "At a charge of −1 the defect can capture a hole from the valence-band top, which frees 3.63 eV. The atoms then move, by 12.8 amu^½ Å in mass-weighted distance, and give 1.93 eV to phonons, so the emission peaks at 1.71 eV. Of that relaxation, 0.29 eV is the correction for the cell's size, mostly for the ions' polarisation beyond it. The motion and its forces are only those within the cell. By the forces that set off that motion, the phonons' mean energy is 36 meV. That makes the band 0.62 eV wide at half its height in the cold, and 0.80 eV at 300 K. The two states' parabolas cross 0.38 eV up, which is the classical barrier to capture without light. Any error in HSE06's gap passes into these energies. This capture is at the level (0/−1), 3.63 eV above the valence-band top and 1.85 eV below the conduction-band bottom. That isn't among the levels above, since the state at a charge of 0 misses being stable by 0.44 eV where it comes nearest. In that state, with one unpaired electron and 44% of the atoms' spin on one Ge, it has 1 Ge at 1.77 Å, where O had 2 Ge at 1.75 Å (of which 1 Ge is now 2.39 Å away), and lies 0.5 Å off the site. Stiff modes rule the phonons' mean energy, and far softer ones the atoms' motion, so that Huang–Rhys factor can't be trusted. The hole is taken from its band's edge, though by this method it first traps itself in this crystal, by 0.81 eV, which would lower the zero-phonon line by as much. In our tests of an earlier version of this method in GaN, emission peaks were 0.15 to 0.9 eV too low, or 4 to 26% of its gap.", "F₂ and O₂ are taken as no richer than at 1000 K and 1 bar, and all else is at 0 K. With the Fermi level less than 2.65 eV above the valence-band top its energy is below zero, so it would form until it had pushed the Fermi level back.", "HSE06 often makes so wide a gap too narrow, by a few tenths of an eV or, in the widest, by over 2 eV, so levels may lie further from one edge or both than is given, and one just inside the true gap may be missed. The edges' error also passes into the formation energies of charged states, and of those with a shallow or localised carrier.", "The chemical potentials rest on energies at 0 K in r²SCAN, by our DFT code, of the elements, the host and any competing phases, each relaxed within its symmetry and searched for lower magnetic states in small cells. Those phases were picked from lists of known and predicted crystals by earlier calculations and learned potentials' estimates, so one may have been missed. Unmeasured cells that seem to be only the host with a little of the guest weren't counted.", "Between the charges +1 and −1 this F's Bader charge changes by only 0.04 e, so the carriers that make that difference probably lie mostly on the host's atoms."], "on HSE06": ["Our DFT code then relaxed the perfect cell and three of the defect's structures in HSE06, on the same lattice. The perfect cell's atoms moved by up to 0.06 Å, which gained 0.80 eV, and the defect's structures were given the same moves beforehand. The valence-band top and the gap of 5.58 eV are HSE06's by our DFT code for the crystal's own cell, whose atoms were relaxed likewise, but on a k-mesh and with its symmetry kept. That widened the gap by 0.10 eV.", "At each structure's end our DFT code searched for a lower electronic state, with the net spin free. The atoms were held in that search, so it can miss a state that is lower only once they have moved. For the states that count it found none more than 0.03 eV lower.", "With r²SCAN, VASP also relaxed the states that are stable or nearly so in a larger supercell, of 162 atoms whose images lie 14.3 Å apart, and corrected them likewise. That changed their energies by 0.00 eV at +1, +0.01 eV at 0 and +0.03 eV at −1. HSE06 wasn't run in that cell, and its energies at those charges are given the same changes. Any other charge takes the change of the nearest one that was repeated.", "As the Fermi level rises through the gap, the defect's charge goes from +1 to −1. (+1/−1) lies 4.27 eV above the valence-band top and 1.32 eV below the conduction-band bottom. It takes more than one electron at once (negative U), and there the charge 0 lies 0.44 eV higher.", "Counting from the valence-band top, the study from r²SCAN's energies, in HSE06's gap of 5.49 eV on r²SCAN's structure, has (+1/−1) at 4.07 eV.", "At a charge of +1, it has 2 Ge at 1.87 to 1.91 Å, where O had 2 Ge at 1.72 Å. At a charge of −1, it has 1 Ge at 1.87 Å, where O had 2 Ge at 1.72 Å (of which 1 Ge is now 2.78 Å away), and lies 1.4 Å off the site.", "The defect's own relaxation in HSE06 gained 0.02 eV at +1, 0.05 eV at 0 and 0.05 eV at −1.", "The following capture's numbers are only for information, and aren't settled, since one of its two states isn't counted as stable. At a charge of −1 the defect can capture a hole from the valence-band top, which frees 3.82 eV. The atoms then move, by 12.9 amu^½ Å in mass-weighted distance, and give 2.35 eV to phonons, so the emission peaks at 1.47 eV. Of that relaxation, 0.31 eV is the correction for the cell's size, mostly for the ions' polarisation beyond it. The motion and its forces are only those within the cell. By the forces that set off that motion, the phonons' mean energy is 41 meV, and so the Huang–Rhys factor is 57. That makes the band 0.74 eV wide at half its height in the cold, and 0.90 eV at 300 K. The two states' parabolas cross 0.23 eV up, which is the classical barrier to capture without light. Any error in HSE06's gap passes into these energies. This capture is at the level (0/−1), 3.82 eV above the valence-band top and 1.76 eV below the conduction-band bottom. That isn't among the levels above, since the state at a charge of 0 misses being stable by 0.44 eV where it comes nearest. In that state, with one unpaired electron and 49% of the atoms' spin on one Ge, it has 1 Ge at 1.73 Å, where O had 2 Ge at 1.72 Å (of which 1 Ge is now 2.48 Å away), and lies 0.6 Å off the site.", "HSE06 often makes so wide a gap too narrow, by a few tenths of an eV or, in the widest, by over 2 eV, so levels may lie further from one edge or both than is given, and one just inside the true gap may be missed."], "on DD-RSH-CAM": ["Our DFT code then relaxed the perfect cell and three of the defect's structures in DD-RSH-CAM, on the same lattice. The perfect cell's atoms moved by up to 0.12 Å, which gained 3.32 eV, and the defect's structures were given the same moves beforehand. The valence-band top and the gap of 8.38 eV are DD-RSH-CAM's by our DFT code for the crystal's own cell, whose atoms were relaxed likewise, but on a k-mesh and with its symmetry kept. That widened the gap by 0.43 eV. DD-RSH-CAM's share of exact exchange falls from 100% at short range to 34% at long range, which is the inverse of the crystal's electronic permittivity, and is half way between at 0.3 Å.", "At each structure's end our DFT code searched for a lower electronic state, with the net spin free. The atoms were held in that search, so it can miss a state that is lower only once they have moved. For the states that count it found none more than 0.03 eV lower.", "With r²SCAN, VASP also relaxed the states that are stable or nearly so in a larger supercell, of 162 atoms whose images lie 14.3 Å apart, and corrected them likewise. That changed their energies by 0.00 eV at +1, +0.01 eV at 0 and +0.03 eV at −1. DD-RSH-CAM wasn't run in that cell, and its energies at those charges are given the same changes. Any other charge takes the change of the nearest one that was repeated.", "As the Fermi level rises through the gap, the defect's charge goes from +1 to −1. (+1/−1) lies 6.11 eV above the valence-band top and 2.26 eV below the conduction-band bottom. It takes more than one electron at once (negative U), and there the charge 0 lies 0.48 eV higher.", "Counting from the valence-band top, the study from r²SCAN's energies, in HSE06's gap of 5.5 eV, has (+1/−1) at 4.07 eV. That puts (+1/−1) 1.41 eV below HSE06's conduction-band bottom.", "At a charge of +1, it has 2 Ge at 1.83 to 1.88 Å, where O had 2 Ge at 1.70 Å. At a charge of −1, it has 1 Ge at 1.83 Å, where O had 2 Ge at 1.70 Å (of which 1 Ge is now 2.80 Å away), and lies 1.5 Å off the site.", "The defect's own relaxation in DD-RSH-CAM gained 0.04 eV at +1, 0.11 eV at 0 and 0.12 eV at −1.", "The following capture's numbers are only for information, and aren't settled, since one of its two states isn't counted as stable. At a charge of −1 the defect can capture a hole from the valence-band top, which frees 5.63 eV. The atoms then move, by 13.3 amu^½ Å in mass-weighted distance, and give 2.79 eV to phonons, so the emission peaks at 2.84 eV. Of that relaxation, 0.32 eV is the correction for the cell's size, mostly for the ions' polarisation beyond it. The motion and its forces are only those within the cell. By the forces that set off that motion, the phonons' mean energy is 45 meV, and so the Huang–Rhys factor is 62. That makes the band 0.84 eV wide at half its height in the cold, and 1.00 eV at 300 K. The two states' parabolas cross 0.72 eV up, which is the classical barrier to capture without light. Any error in DD-RSH-CAM's gap passes into these energies. This capture is at the level (0/−1), 5.63 eV above the valence-band top and 2.74 eV below the conduction-band bottom. That isn't among the levels above, since the state at a charge of 0 misses being stable by 0.48 eV where it comes nearest. In that state, with one unpaired electron and 53% of the atoms' spin on one Ge, it has 1 Ge at 1.70 Å, where O had 2 Ge at 1.70 Å (of which 1 Ge is now 2.51 Å away), and lies 0.6 Å off the site.", "In our tests on oxides of Zn, Cd or main-group metals, DD-RSH-CAM's gap was usually wider than the measured one, in nine of them by 0.7 eV on average. So this gap may be too wide, and levels may lie nearer one edge or both than is given."]}, "run_times": ["HSE06 single point, with a search for lower states, in our DFT code, 2 runs (72 atoms): 219 to 287 s each on 8 vCPUs (AMD EPYC).", "HSE06 relaxation, with a search for lower states, in our DFT code, 4 runs (72 atoms): 583 to 1,457 s each on 8 vCPUs (AMD EPYC, Intel Xeon).", "HSE06 band edges of the host in our DFT code (9 atoms): 13 s on 16 vCPUs (AMD EPYC).", "HSE06 relaxation of the host's own cell in our DFT code (9 atoms): 27 s on 8 vCPUs (AMD EPYC).", "HSE06 band edges of the host in our DFT code (9 atoms): 71 s on 8 vCPUs (Intel Xeon).", "DD-RSH-CAM single point, with a search for lower states, in our DFT code, 2 runs (72 atoms): 494 to 637 s each on 8 vCPUs (AMD EPYC, Intel Xeon).", "DD-RSH-CAM relaxation, with a search for lower states, in our DFT code, 4 runs (72 atoms): 417 to 1,508 s each on 8 vCPUs (AMD EPYC, Intel Xeon).", "DD-RSH-CAM band edges of the host in our DFT code (9 atoms): 24 s on 16 vCPUs (AMD EPYC).", "DD-RSH-CAM relaxation of the host's own cell in our DFT code (9 atoms): 123 s on 8 vCPUs (Intel Xeon).", "DD-RSH-CAM band edges of the host in our DFT code (9 atoms): 52 s on 8 vCPUs (Intel Xeon).", "HSE06 single point of a reference in our DFT code, 2 runs (2 atoms): 5 to 10 s each on 8 vCPUs (AMD EPYC).", "r²SCAN single point, with a search for lower states, in our DFT code, 3 runs (72 atoms): 54 to 137 s each on 8 vCPUs (AMD EPYC, Intel Xeon).", "r²SCAN single point of a reference in our DFT code, 2 runs (2 atoms): 5 to 12 s each on 8 vCPUs (AMD EPYC).", "G₀W₀ of the host in our DFT code (9 atoms): 23 s on 16 vCPUs (Intel Xeon).", "G₀W₀ of a doped supercell in our DFT code, 2 runs (72 atoms): 152 to 420 s each on 16 vCPUs (Intel Xeon)."]}